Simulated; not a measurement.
{"formula": "Sc6PS3", "space_group": "P2_1/m", "property": "orbital make-up of the electronic states", "method": {"name": "r²SCAN, with Löwdin's projections of the states", "program": "our DFT code", "known_error": "In our tests on 61 crystals, our DFT code and VASP agreed within 0.05 eV on a centre and 1 point on a share nine times in ten, but another choice of orbitals often changes a share by 10 to 60% of itself, and typically moves a centre by 0.1 eV, or by 0.3 for an early metal's d and 0.7 for a metal's p."}, "notes": ["Our DFT code projects the states on free atoms' orbitals, made orthogonal by Löwdin's method, and our own script averages over energy, so counts and shares are approximate.", "A shell's centre is the mean energy of the middle 80% of its filled states, over all its element's atoms, and its marks are the means around their 10% and 90% points. Its count includes its share of the bonds, so a formally empty shell has one too.", "Energies are from the Fermi level, and states are counted down to −17 eV. A shell may have gaps between its marks, so its centre is a mean and needn't be a level. Weight in a distant band can pull a mark far out, and the centre too.", "Densities of states are of both spins, and are converged to about 5%, except beside narrow peaks and in dips. Those at the Fermi level are averaged over about 0.1 eV, so beside a steep edge they take in its tail.", "The rest of the states lies in shells that aren't named, such as most elements' outer s, or in no orbital, as between the atoms. Most metals' empty p shells aren't projected on, so their neighbours' counts and shares take in part of that weight.", "The d shell of Sc is wide enough to take in part of the neighbours' states, so its weight in the filled states and at the Fermi level can be too high."], "structure": {"cell": {"a": 10.624, "b": 3.623, "c": 10.985, "beta": 114.12}, "sites": [["Sc", "2e", 0.0382, 0.25, 0.4046], ["Sc", "2e", 0.2517, 0.25, 0.7571], ["Sc", "2e", 0.4022, 0.25, 0.5676], ["Sc", "2e", 0.4383, 0.25, 0.1209], ["Sc", "2e", 0.7714, 0.25, 0.7183], ["Sc", "2e", 0.8972, 0.25, 0.0562], ["P", "2e", 0.7906, 0.25, 0.4387], ["S", "2e", 0.025, 0.25, 0.7724], ["S", "2e", 0.4129, 0.25, 0.3412], ["S", "2e", 0.6553, 0.25, 0.0611]], "relaxed_in": "r²SCAN", "starting_structure": "a calculated one from the Alexandria database"}, "values": {"filled_shells": {"Sc 3d": {"electrons_per_atom": 2.0, "centre_eV": -2.26, "lower_mark_eV": -7.6, "upper_mark_eV": -0.2}, "P 3p": {"electrons_per_atom": 4.1, "centre_eV": -3.53, "lower_mark_eV": -5.1, "upper_mark_eV": -2.7}, "S 3p": {"electrons_per_atom": 4.7, "centre_eV": -5.39, "lower_mark_eV": -6.4, "upper_mark_eV": -4.3}}, "states_at_the_fermi_level_per_eV_per_atom": 0.57, "mean_states_per_eV_per_atom_in_ranges_from_the_fermi_level": {"−1.5 to 0 eV": 0.6, "−0.3 to 0 eV": 0.68, "0 to 0.3 eV": 0.62, "0 to 1.5 eV": 0.68}, "shares_at_the_fermi_level_percent": {"Sc 3d": 84, "S 3p": 2, "P 3p": 1, "the rest": 13}, "states_at_the_fermi_level_per_eV_per_atom_of_its_element": {"Sc 3d": 0.8, "P 3p": 0.053, "S 3p": 0.044}}, "ground_state": {"method": "r²SCAN", "program": "our DFT code", "energy_above_hull_meV_per_atom": 46, "magnetic_order": "none"}, "notes_on_the_results": {"notes": ["Within 1.5 eV of the Fermi level the density of states, per eV and atom and averaged over about 0.1 eV, is highest (1.03) at the upper end of that range. Within 1.5 eV of the Fermi level it is lowest (0.12) at the lower end of that range."]}, "run_times": {"this_property": ["Our DFT code, r²SCAN single point with density of states (20 atoms, 160 k-points, 882-point k-mesh for the density of states): 2.1 min on 16 vCPUs (Intel Xeon)."]}}